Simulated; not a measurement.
{"formula": "Pb2Br3F", "space_group": "C2/m", "property": "Bader charges", "method": {"name": "r²SCAN+rVV10, with Bader's analysis of the density", "program": "our DFT code", "known_error": "In our tests on over 100 crystals, our DFT code's and VASP's mean charges of an element differed by 0.01 e in the median, and by about 0.3 e at most, in perchlorates, where our DFT code's match a calculation with all the electrons."}, "notes": ["A Bader charge is not an oxidation state: in a salt it's usually smaller, and in an alloy it also counts how the atoms share the space.", "Our own script averages the atoms' charges, and gives any maximum of the density on a bond between two like atoms of a non-metal or metalloid to those atoms.", "The values leave out spin–orbit coupling.", "The remaining notes are on the crystal's structure and ground state.", "Without spin–orbit coupling, the gap in r²SCAN+rVV10 of a halide of Tl or Pb is typically about 10% too narrow.", "With spin–orbit coupling a gap in r²SCAN+rVV10 is usually too narrow, so it needn't be nearer the real one than the gap without."], "structure": {"cell": {"a": 16.5, "b": 4.315, "c": 11.062, "beta": 115.45}, "sites": [["Pb", "4i", 0.1018, 0, 0.4411], ["Pb", "4i", 0.3653, 0, 0.1846], ["Br", "4i", 0.1522, 0, 1.0073], ["Br", "4i", 0.272, 0, 0.377], ["Br", "4i", 0.4447, 0, 0.7709], ["F", "4i", 0.0641, 0, 0.6439]], "relaxed_in": "r²SCAN+rVV10", "starting_structure": "a calculated one from the Alexandria database"}, "values": {"mean_charges_e": {"Pb": 1.3, "Br": -0.59, "F": -0.82}, "mean_basin_volumes_Å3": {"Pb": 24.2, "Br": 37.1, "F": 16.2}}, "ground_state": {"method": "r²SCAN+rVV10", "program": "our DFT code", "energy_above_hull_meV_per_atom": 83, "magnetic_order": "none"}, "run_times": {"this_property": ["Our DFT code, r²SCAN+rVV10 single point with Bader charges (12 atoms, 108 k-points): 14 s on 16 vCPUs (Intel Xeon)."]}}